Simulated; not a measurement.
{"formula": "Ba2AuAl4Si3", "space_group": "P-4m2", "property": "plasma frequency and Fermi velocity", "method": {"name": "r²SCAN", "program": "The DFT code and BoltzTraP2 26.3.1", "known_error": "In our tests on 28 metals, its plasma frequencies missed the measured ones by 13% in the median and were mostly too high, most of all in the magnets Fe and FeSn, at 1.7 and 2.6 times the measured."}, "notes": ["BoltzTraP2 interpolated the bands from 3969 irreducible k-points. The sums over the Fermi surface are at 300 K, without spin–orbit coupling. The plasma frequency is Drude's, unscreened. All electrons are taken to have one mean free path λ, which isn't calculated. Correlations that make electrons heavier are left out."], "values": {"plasma_frequency_eV": 3.48, "rms_fermi_velocity_1e5_m_per_s": 6.04, "resistivity_times_mean_free_path_1e-16_ohm_m2": 27.6, "lowest_plasma_frequency_eV": 1.41, "highest_plasma_frequency_eV": 4.15, "resistivity_times_mean_free_path_along_best_axis_1e-16_ohm_m2": 20.0, "resistivity_times_mean_free_path_along_worst_axis_1e-16_ohm_m2": 117}, "structure": {"cell": {"a": 4.579, "c": 10.486}, "sites": [["Ba", "2g", 0, 0.5, 0.2471], ["Au", "1a", 0, 0, 0], ["Al", "1c", 0.5, 0.5, 0.5], ["Al", "1d", 0, 0, 0.5], ["Al", "2g", 0, 0.5, 0.881], ["Si", "1b", 0.5, 0.5, 0], ["Si", "2g", 0, 0.5, 0.6226]], "relaxed_in": "r²SCAN", "starting_structure": "a calculated one from the Alexandria database"}, "ground_state": {"method": "r²SCAN", "program": "dft", "energy_above_hull_meV_per_atom": 90, "magnetic_order": "none"}, "notes_on_the_results": {"notes": ["The plasma frequency is 4.15 eV in the ab plane and 1.41 along c, with a root mean square of 3.48. On their own k-mesh, these sums have 0.28 states per eV and atom at the Fermi level.", "The resistivity times λ is 20.0 × 10⁻¹⁶ Ω m² in the ab plane and 117 along c, with a harmonic mean of 27.6."]}, "run_times": {"this_property": ["r²SCAN single point with band energies (10 atoms, 196 k-points, bands at 42 k-points): 20 s on 4 vCPUs (AMD EPYC).", "r²SCAN single point with band energies, 11 runs (10 atoms, 196 k-points): from 8 s (bands at 105 k-points) to 56 s (bands at 1,984 k-points) on 16 vCPUs (AMD EPYC), summing to 4.2 min.", "BoltzTraP2, band interpolation and Boltzmann transport, 5 runs (10 atoms): from 4 s (5 bands, 42 irreducible k-points) to 21 s (5 bands, 1,507 irreducible k-points) on 4 vCPUs (Intel Xeon), summing to 41 s.", "BoltzTraP2, band interpolation and Boltzmann transport (10 atoms, 4 bands, 3,969 irreducible k-points): 74 s on 32 vCPUs (Intel Xeon).", "Together these used 1.8 vCPU-hours."]}}